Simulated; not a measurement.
{"formula": "K2Be2Si6O15", "space_group": "Cmc2_1", "property": "relaxed structure and formation energy", "method": {"name": "r²SCAN", "program": "dft", "known_error": "On oxides and halides in our tests, it missed measured formation enthalpies by 0.07 eV per atom and volumes by 1% on average. Its competing phases and elements may have used any of our builds. Put on one zero, their energies agreed within 0.13 meV per atom in nine of ten, but about one magnetic run in fifty ended in another state."}, "notes": ["The hull is built from a list of measured and predicted phases of these elements, in the same method. Most of those were relaxed by a learned potential and then loosely by DFT, which in a few left the potential's cell as it was.", "A label such as K1 counts that element's sites, in the structure's order.", "The formation energy is relative to bcc K, hcp Be, diamond Si and O₂ molecules.", "Our list of phases has no other structure of this formula, so none was compared.", "The gap in r²SCAN is typically 20 to 30% too narrow, by our tests."], "values": {"formation_energy_eV_per_atom": -2.951, "energy_above_hull_meV_per_atom": 0, "cohesive_energy_eV_per_atom": 6.15, "band_gap_eV": 5.5, "gap_is_direct": false, "least_direct_gap_eV": 5.7, "density_g_per_cm3": 2.52, "volume_Å3_per_atom": 13.29, "magnetic_order": "none", "dimensions_of_bonding": 3, "is_polar": true, "nearest_neighbours_Å": {"Be–O": 1.57, "Si–O": 1.58, "K–O": 2.67}, "neighbours": {"K1": "7 O at 2.67 to 3.01 Å [2 more O at 3.55 Å]", "K2": "9 O at 2.69 to 3.23 Å [2 more O at 3.79 Å]", "Be": "4 O at 1.57 to 1.67 Å [BeO₄ tetrahedron, angles 93 to 115°]", "Si1, Si2, Si3 and Si4": "4 O at 1.58 to 1.64 Å [SiO₄ tetrahedron, angles 103 to 115°]", "O1, O2 and O7": "2 Si at 1.63 to 1.64 Å (137 to 149° apart) and 1 K at 2.71 to 3.01 Å", "O3 and O4": "1 Si at 1.60 Å and 2 Be at 1.66 to 1.67 Å", "O5": "2 Si at 1.60 and 1.61 Å (146° apart)", "O6": "2 Si at 1.63 and 1.64 Å (144° apart) and 2 K at 3.01 and 3.23 Å", "O8": "1 Be at 1.57 Å, 1 Si at 1.58 Å and 1 K at 2.77 Å", "O9": "1 Si at 1.59 Å, 1 Be at 1.59 Å and 2 K at 2.67 and 2.69 Å", "O10": "2 Si at 1.62 and 1.63 Å (150° apart) and 1 K at 3.09 Å"}, "shortest_distances_of_other_pairs_Å": {"Be–Be": 2.29, "Be–Si": 2.89, "Si–Si": 3.05, "K–Be": 3.08, "K–Si": 3.46, "K–K": 3.9}, "lowest_mixture_of_other_formulas": [{"formula": "K2BeSi4O10", "space_group": "P2_1/c", "share_of_atoms": 0.68, "formation_energy_eV_per_atom": -2.911, "structure_is_from": "the Materials Project"}, {"formula": "SiO2", "space_group": "P3_221", "share_of_atoms": 0.18, "formation_energy_eV_per_atom": -3.021, "structure_is_from": "the Materials Project"}, {"formula": "Be2SiO4", "space_group": "R-3", "share_of_atoms": 0.14, "formation_energy_eV_per_atom": -3.012, "structure_is_from": "the Materials Project"}], "energy_above_that_mixture_meV_per_atom": -6}, "measured": ["Measured at an unlisted temperature: a = 7.485 Å, b = 15.453 Å and c = 11.418 Å (Doklady Akademii Nauk SSSR 229, 856, 1976; COD 9011923). The relaxed volume is 0.6% larger. In the measured cell, the relaxed fractional coordinates put the farthest atom 0.37 Å from its measured place.", "Measured: volume 13.21 Å³/atom (diffraction)."], "structure": {"cell": {"a": 7.474, "b": 15.52, "c": 11.454}, "sites": [["K", "4a", 0, 0.0966, 0], ["K", "4a", 0, 0.2423, 0.2774], ["Be", "8b", 0.1532, 0.382, 0.6431], ["Si", "4a", 0, 0.3511, 0.8813], ["Si", "4a", 0, 0.4526, 0.419], ["Si", "8b", 0.2065, 0.0558, 0.7256], ["Si", "8b", 0.2112, 0.2111, 0.5495], ["O", "4a", 0, 0.0746, 0.7657], ["O", "4a", 0, 0.2037, 0.5131], ["O", "4a", 0, 0.3567, 0.7421], ["O", "4a", 0, 0.4025, 0.5406], ["O", "4a", 0, 0.4452, 0.9406], ["O", "8b", 0.1777, 0.425, 0.3449], ["O", "8b", 0.18, 0.3012, 0.9259], ["O", "8b", 0.2276, 0.0378, 0.174], ["O", "8b", 0.2325, 0.2001, 0.1073], ["O", "8b", 0.2359, 0.3681, 0.1353]], "relaxed_in": "r²SCAN", "before_relaxation": {"source": "a measured one from the Crystallography Open Database", "space_group": "Cmc2_1", "cell": {"a": 7.485, "b": 15.453, "c": 11.418}, "sites": [["K", "4a", 0, 0.1013, 0], ["K", "4a", 0, 0.2182, 0.2779], ["Be", "8b", 0.1489, 0.3798, 0.6435], ["Si", "4a", 0, 0.3497, 0.8819], ["Si", "4a", 0, 0.4545, 0.4169], ["Si", "8b", 0.2046, 0.0556, 0.7263], ["Si", "8b", 0.2117, 0.2095, 0.5496], ["O", "4a", 0, 0.0715, 0.7678], ["O", "4a", 0, 0.216, 0.5108], ["O", "4a", 0, 0.3542, 0.748], ["O", "4a", 0, 0.4063, 0.5443], ["O", "4a", 0, 0.4409, 0.9416], ["O", "8b", 0.1755, 0.4236, 0.3456], ["O", "8b", 0.178, 0.3, 0.9269], ["O", "8b", 0.2296, 0.0377, 0.1791], ["O", "8b", 0.2299, 0.2042, 0.1105], ["O", "8b", 0.2417, 0.3709, 0.1324]]}}, "notes_on_the_results": {"notes": ["DFT reaches this structure both by itself and after a learned potential has taken the relaxation's first steps. No distortion of lower symmetry was looked for, except any that an order of spins or orbitals brings, so the crystal may be unstable against one.", "Through its 4 O, Be shares an edge with 1 Be, and corners with 4 Si. Through their 4 O, Si1 and Si2 each share corners with 2 Be and 3 Si (Si–O–Si 137 to 146°). Through their 4 O, Si3 and Si4 each share corners with 1 Be and 3 Si (Si–O–Si 137 to 150°). That count leaves out K.", "No moments survive from a start with parallel spins.", "The band gap is indirect, from the zone-boundary point k = (0, 1, 0) to Γ. The least direct gap lies at Γ. Here k is in the reciprocal axes of the conventional cell."]}, "run_times": {"relaxation_and_ground_state": ["The learned potential PET-MAD, first guess at the structure, which DFT may not use (50 atoms): 27 s on 4 vCPUs (AMD EPYC).", "r²SCAN single point, 3 runs (50 atoms): from 22 s (18 k-points, spin-polarised) to 24 s (72 k-points) on 16 vCPUs (AMD EPYC), summing to 69 s.", "r²SCAN relaxation, 2 runs (50 atoms): 19 s (12 k-points, 6 steps) and 22 s (18 k-points, 5 steps) on 16 vCPUs (AMD EPYC).", "r²SCAN single point with band energies, 2 runs (50 atoms, 18 k-points): 17 s (bands at 8 k-points) and 34 s (bands at 42 k-points) on 16 vCPUs (AMD EPYC).", "Together these used 45 vCPU-minutes."]}}